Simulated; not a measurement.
{"formula": "Ba2NiPtN", "space_group": "P4/mmm", "property": "electric field gradients and quadrupole couplings", "method": {"name": "r²SCAN", "program": "our DFT code", "known_error": "In our tests on 74 crystals, 83 quadrupole couplings of various elements lay typically 10% from the measured ones, and within 25% four times in five, though small ones can be far off."}, "notes": ["The gradients are for atoms at rest. Vzz is the tensor's principal value of largest size. A coupling is the size of eQVzz/h, for the isotope's tabulated quadrupole moment Q (Stone, IAEA, INDC(NDS)-0833, 2021).", "Spin–orbit coupling is left out, which can move the gradients at and beside Pt. In our tests it moved some heavy elements' by next to nothing, and Bi's in Bi₂Se₃ by over half.", "The gradient at Ni is less sure than the known error says. In our repeats of gradients over 0.3 × 10²¹ V/m² that passed our other checks, our DFT code's and VASP's sizes differed by over a quarter at 17 of 48 sites of Ni and 12 of 44 of Ir, against 4% of all others."], "caution": "Some of these results are doubtful; see the notes after them.", "values": {"sites": {"Ba": {"Vzz_1e21_V_per_m2": 21.3, "asymmetry": 0.96, "isotope": "137Ba", "quadrupole_coupling_size_MHz": 122, "highest_NQR_line_MHz": 69.4}, "Ni": {"Vzz_1e21_V_per_m2": -3.12, "asymmetry": 0.0, "isotope": "61Ni", "quadrupole_coupling_size_MHz": 12.2, "highest_NQR_line_MHz": 6.11}, "Pt": {"Vzz_1e21_V_per_m2": null}, "N": {"Vzz_1e21_V_per_m2": -2.38, "asymmetry": 0.0, "Vzz_axis": "along c (towards a neighbouring Ni)", "isotope": "14N", "quadrupole_coupling_size_MHz": 1.18, "highest_NQR_line_MHz": 0.884}}}, "structure": {"cell": {"a": 5.668, "c": 3.532}, "sites": [["Ba", "2e", 0, 0.5, 0.5], ["Ni", "1a", 0, 0, 0], ["Pt", "1c", 0.5, 0.5, 0], ["N", "1b", 0, 0, 0.5]], "relaxed_in": "r²SCAN", "starting_structure": "a calculated one from the Alexandria database"}, "ground_state": {"method": "r²SCAN", "program": "our DFT code", "energy_above_hull_meV_per_atom": 70, "magnetic_order": "none"}, "notes_on_the_results": {"notes": ["In 10²¹ V/m², Vzz comes out as −16.0 (asymmetry 0.00) at Pt. That isn't given as a value, since it's what is left of large parts that cancel, on which our codes have disagreed.", "By Löwdin's projections, N's p orbital along the axis of Vzz holds 1.48 electrons, and the two across it 1.39 each on average. These counts move charge from anions to cations, so they compare only between sites with like neighbours, and to about 0.03 electron. In our tests an imbalance of under 0.2 electron followed the gradient poorly.", "At Ba and Ni, a coarser mesh of k-points may change the gradient by up to a quarter, or by 0.04 × 10²¹ V/m² where it is small.", "Where the asymmetry is near 1, Vzz's sign and axis say little."]}, "run_times": {"this_property": ["Our DFT code, r²SCAN single point with electric field gradients, 2 runs (5 atoms): 27 s (1,536 k-points) and 45 s (3,200 k-points) on 4 vCPUs (Intel Xeon).", "Our DFT code, r²SCAN single point (5 atoms, 720 k-points): 17 s on 4 vCPUs (Intel Xeon).", "Together these used 5.9 vCPU-minutes."]}}